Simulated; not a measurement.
{"formula": "BaIn2Te2S2", "space_group": "Cccm", "property": "surface energy and band edges", "of": {"face": "(0 0 1)", "terminations": ["half a plane of Ba, with Te at 0.79 Å beneath it as cut", "half a plane of Ba, with Te at 0.78 Å beneath it as cut"]}, "method": {"name": "r²SCAN+rVV10 on a slab, with HSE06 for the band edges that are marked so", "program": "dft", "known_error": "In our tests on ten faces, ionisation energies were on average 0.4 eV off in HSE06 and 0.8 in r²SCAN, and up to 1.1 and 1.7 too low (MgO), and seven faces' affinities 0.3 and 0.4 eV off on average, and up to 0.9 and 1.2; the surface energy is untested."}, "notes": ["The band edges are the crystal's own, and leave out the face's states in the gap, which either side may hold.", "The cut leaves half of one plane on each side, and a face that ends in a whole plane can have very different values.", "The cut breaks 4.9 Ba–S (3.41 Å) and 4.9 Ba–Te (3.49 Å) bonds per nm², for the two new faces together.", "The slab's two sides differ, so its energy and stress are their means, and any pair of numbers is in the order of the terminations.", "The slab is bare and stoichiometric. A learned potential (PET-OMat) chose its cut and starting positions, from which r²SCAN+rVV10 relaxed it, with its middle held. A reconstruction may have been missed.", "The values leave out spin–orbit coupling.", "The remaining notes are on the crystal's structure and ground state.", "The gap in r²SCAN+rVV10 is typically 20 to 30% too narrow, by our tests."], "structure": {"cell": {"a": 6.949, "b": 11.672, "c": 11.505}, "sites": [["Ba", "4a", 0, 0, 0.25], ["In", "8l", 0.015, 0.2716, 0], ["Te", "8k", 0.25, 0.25, 0.3182], ["S", "8l", 0.2159, 0.0892, 0]], "relaxed_in": "r²SCAN+rVV10", "starting_structure": "a calculated one, made by putting other elements into a structure from the Materials Project or the Crystallography Open Database and relaxing it with the learned potential PET-OMat", "slab": {"atoms": 56, "thickness_A": 23.0, "surface_cell": {"a": 6.79, "b": 11.95, "gamma": 91.5}}}, "values": {"mean_surface_energy_J_per_m2": 0.45, "ionisation_energy_eV": [4.53, 4.67], "electron_affinity_eV": [2.52, 2.66], "ionisation_energy_hse06_eV": [4.81, 4.95], "electron_affinity_hse06_eV": [2.3, 2.44], "filled_surface_states_above_valence_top_eV": 0.25, "mean_tensile_surface_stress_averaged_over_directions_N_per_m": 0.1, "outer_atoms_move_out_from_slab_middle_A": [{"Ba": -0.63}, {"Ba": -0.75}]}, "ground_state": {"method": "r²SCAN+rVV10", "program": "dft", "energy_above_hull_meV_per_atom": 46, "magnetic_order": "none"}, "run_times": {"this_property": ["The learned potential PET-OMat, first guess at the structure, which DFT may not use (14 atoms): 10 s on 4 vCPUs (Intel Xeon).", "The learned potential PET-OMat, screening and relaxations of candidate slabs, 3 runs (at most 128 atoms): from 42 s (1 face) to 7.0 min (12 faces) on 16 vCPUs (AMD EPYC), summing to 8.7 min.", "r²SCAN+rVV10 relaxation in a fixed cell, 6 runs (cell with vacuum): from 20 s (28 atoms, 6 k-points, 4 steps) to 51 s (56 atoms, 6 k-points, 5 steps) on 16 vCPUs (AMD EPYC), summing to 3.2 min.", "r²SCAN+rVV10 single point, 9 runs: from 8 s (28 atoms, 18 k-points) to 61 s (70 atoms, 6 k-points, cell with vacuum) on 16 vCPUs, summing to 4.0 min.", "r²SCAN+rVV10 single point, 4 runs: from 15 s (14 atoms, 36 k-points) to 39 s (28 atoms, 4 k-points, cell with vacuum) on 4 vCPUs (AMD EPYC), summing to 91 s.", "r²SCAN+rVV10 single point with band energies, 3 runs (6 k-points, cell with vacuum): from 44 s (42 atoms, bands at 17 k-points) to 1.7 min (70 atoms, bands at 14 k-points) on 16 vCPUs (AMD EPYC), summing to 3.9 min.", "r²SCAN+rVV10 single point with band energies, 2 runs (14 atoms, bands at 1 k-point): 10 s (18 k-points) and 12 s (24 k-points) on 4 vCPUs (AMD EPYC).", "HSE06 single point with band energies (14 atoms, 24 k-points, bands at 2 k-points): 35 s on 16 vCPUs (Intel Xeon).", "HSE06 single point, 3 runs (cell with vacuum): from 35 s (28 atoms, 4 k-points) to 60 s (42 atoms, 2 k-points) on 16 vCPUs (AMD EPYC), summing to 2.4 min.", "Together these used 6.2 vCPU-hours.", "These runs were for 3 cuts of its faces together."]}}